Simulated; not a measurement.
{"material": "amorphous SiO₂/largely crystalline HfO₂ with an oxide layer of 75% Al and 25% Zr", "family": "dipole layers between amorphous silica and largely crystalline hafnia", "design": {"dopant": "Al", "codopant": "Zr", "share": 25}, "added_cations_1e14_per_cm2": {"Al": 5.44, "Zr": 1.81}, "method": "Learned potentials made this structure. NEP89 quenched the two films, and PET-MAD relaxed them, and then, with every mass set to 25 u, melted the middle of the stack at 5000 K, held it at 3200 K for 4.5 ps, cooled it to 1400 K in 9 ps and then to 100 K, and relaxed it. r²SCAN at 500 eV (PAW, Γ point, dipole correction) then relaxed it for up to 12 steps, towards 0.12 eV/Å. Atoms tagged 0 stayed where the potentials put them, and those tagged 2 moved as one body. The undoped stacks' and crystalline oxides' values were calculated beforehand in the DFT code, with the same PAW files. A threshold shift is the vacuum step of a blank, which is the same stack with a layer of HfO₂, less this stack's.", "check_against_measurements": "This method missed its check: for six elements, differences between mean shifts were 0.32 V off, where 0.25 was allowed and predicting no change gives 0.44. That supports a large change's direction, and not its size. The other quantities are unchecked. Measured with Al alone, in other stacks: +40 mV for each 10¹⁴/cm² (Suarez-Segovia et al., IEEE Electron Device Letters), and +0.12 V for 0.56 nm of its oxide (Zheng et al., IEEE Transactions on Electron Devices, 2022). No measured shift was compared for Zr.", "limits": "There is no silicon channel, gate metal or fixed charge, and the layer was put at the interface by hand. The potentials have no explicit long-range electrostatics. PET-MAD's energies favour large dipoles more than r²SCAN's do, so it probably exaggerates differences between layers. The slab's free faces can set its gap. The melt's height is fixed by an assumed volume for each oxide, which the added thickness mostly repeats.", "note": "This is one small glass. Its step scatters from glass to glass by 0.6 to 1.2 V, depending on the layer, so only the mean of many is a prediction. A state's shares are as the DFT code divides it among the atoms, and another division would give other shares.", "zero_of_the_shifts": "The blank only adds HfO₂ to HfO₂, which should shift nothing, yet its vacuum step lies 0.26 ± 0.05 V from that of the stack with no layer, for an unknown cause. So the zero of these shifts is unsure by about that much, and those from the blank were mostly more negative than the measured ones.", "threshold_shift_of_all_cells_V": {"mean": 0.137, "standard_error": 0.077, "cells": 126, "mean_from_the_stack_with_no_layer": 0.397}, "r2SCAN": {"vacuum_step_hafnia_less_silica_eV": -0.717, "slab_gap_eV": 4.392, "highest_filled_state_shares": {"O": 0.96, "Si": 0.0, "Hf": 0.04, "Zr": 0.0, "Al": 0.0}, "lowest_empty_state_shares": {"O": 0.42, "Si": 0.01, "Hf": 0.29, "Zr": 0.24, "Al": 0.03}, "threshold_shift_V": -0.96, "largest_force_left_eV_per_angstrom": 0.12, "dopants": {"Al": {"effective_coordination_number": 4.11, "oxygen_bond_angstrom": 1.788, "share_of_its_oxygens_on_Si": 0.27, "share_of_its_oxygens_on_Hf": 0.68}, "Zr": {"effective_coordination_number": 4.99, "oxygen_bond_angstrom": 2.064, "share_of_its_oxygens_on_Si": 0.18, "share_of_its_oxygens_on_Hf": 0.73}}, "Si_O_Si_bridges": 44, "oxygens_on_one_Si": 8, "O_O_bonds": 0}, "structure_from_the_learned_potentials": {"cell_angstrom": [10.5, 10.5, 29.0], "elements": "O O O O Si O O Si Si Si O O Si O O O O Si Si O O O O O Si Si O Si O O O O O Si Si Si O Si Si Si Si O O O O O O Si O O O O O O O O O O Si Si Si O O Si O O Si O O O Si O O O Hf O O Hf O O O Hf O O Hf O Hf Hf O O O O Hf Hf Hf O O O Hf Hf O O O O O O O Hf Hf Hf Hf O O Hf Hf O O O O Hf O O Hf Hf O Hf O Hf O O O Hf O O O O O O Hf O O O O O O Zr Al Al O Al O Zr O O O Al Al O O Al O O O O O", "tags": "010010111110011101101110100110101000000001110010011010100001000001101110212112121222212221121112211222222211111112221111121121121212121222221211111111111111111111111", "positions_angstrom": [[6.782, 2.084, 7.624], [9.372, 8.236, 10.754], [2.41, 1.189, 8.421], [6.141, 0.869, 5.384], [1.206, 6.392, 12.28], [6.708, 7.78, 6.652], [5.298, 7.146, 12.624], [9.365, 1.015, 12.082], [10.335, 5.087, 9.918], [8.352, 2.279, 14.475], [2.462, 3.092, 12.025], [4.824, 8.987, 5.505], [7.979, 6.825, 7.071], [4.974, 1.959, 12.163], [4.5, 6.03, 10.26], [0.843, 6.068, 10.735], [10.348, 5.186, 8.306], [2.521, 0.346, 9.797], [8.364, 7.214, 9.961], [9.706, 1.882, 8.026], [0.346, 7.686, 12.837], [9.298, 1.203, 15.274], [8.843, 5.666, 10.3], [5.014, 4.557, 7.821], [5.314, 0.617, 11.222], [10.426, 5.354, 6.69], [1.465, 5.712, 6.239], [1.085, 2.544, 11.38], [2.112, 9.323, 9.468], [2.702, 5.34, 8.516], [0.276, 3.595, 10.429], [10.083, 3.88, 6.134], [1.446, 1.142, 10.669], [9.359, 0.531, 8.861], [7.016, 2.098, 6.011], [4.957, 0.007, 6.112], [5.346, 5.989, 5.562], [6.513, 0.741, 8.481], [1.21, 9.049, 8.144], [5.143, 7.518, 6.172], [9.977, 2.309, 6.48], [6.91, 7.584, 10.472], [9.616, 10.017, 12.673], [4.043, 6.48, 18.025], [9.336, 6.486, 6.195], [7.905, 10.429, 8.499], [3.887, 0.205, 10.606], [2.366, 6.455, 7.389], [0.948, 1.643, 6.145], [6.028, 9.928, 12.011], [6.177, 1.165, 9.984], [7.331, 5.355, 7.26], [8.09, 7.824, 13.049], [8.602, 1.874, 5.671], [4.11, 3.514, 10.053], [1.222, 7.476, 7.935], [6.362, 3.542, 5.611], [3.753, 7.246, 7.035], [2.174, 0.802, 6.825], [4.297, 6.148, 11.9], [5.979, 4.816, 6.541], [10.334, 9.829, 8.42], [5.356, 10.391, 7.71], [4.13, 4.898, 9.137], [1.809, 9.721, 6.797], [2.795, 6.637, 12.3], [4.04, 3.265, 11.675], [3.577, 0.885, 6.005], [9.25, 0.916, 10.459], [4.511, 4.601, 12.459], [9.52, 8.455, 12.336], [8.545, 7.534, 8.39], [7.562, 5.63, 21.789], [9.313, 6.991, 20.027], [2.31, 6.749, 22.086], [2.241, 7.048, 19.852], [8.168, 7.499, 17.836], [9.312, 1.498, 22.087], [0.334, 4.584, 17.833], [7.56, 8.156, 21.597], [1.249, 2.97, 15.359], [4.06, 4.166, 23.186], [4.052, 2.909, 21.603], [5.811, 8.122, 23.549], [2.31, 1.5, 22.087], [9.349, 9.531, 19.631], [5.812, 6.748, 22.081], [4.06, 9.415, 23.184], [2.313, 5.315, 23.616], [2.214, 4.322, 19.71], [4.382, 1.111, 18.141], [0.557, 8.156, 21.6], [7.524, 8.435, 19.551], [0.666, 1.168, 16.022], [3.86, 2.826, 19.391], [5.814, 5.314, 23.61], [0.559, 2.906, 21.605], [7.252, 9.953, 17.922], [9.092, 0.59, 18.335], [5.812, 1.498, 22.086], [9.311, 2.87, 23.558], [2.308, 8.122, 23.555], [5.811, 0.062, 23.612], [2.312, 0.064, 23.614], [4.06, 0.383, 21.794], [7.56, 2.906, 21.602], [7.412, 1.814, 18.237], [9.282, 5.749, 18.438], [7.301, 3.363, 19.471], [0.529, 3.073, 19.49], [4.206, 8.086, 19.379], [5.967, 7.026, 19.817], [5.767, 1.87, 20.058], [0.56, 9.411, 23.184], [7.561, 9.41, 23.183], [9.312, 0.061, 23.614], [3.128, 3.609, 17.598], [2.476, 9.417, 18.924], [4.644, 9.004, 17.457], [6.373, 9.046, 16.262], [9.21, 4.222, 19.776], [7.562, 0.381, 21.796], [2.179, 5.567, 18.11], [3.258, 3.727, 15.648], [9.31, 8.119, 23.552], [0.71, 8.498, 19.458], [0.166, 1.844, 17.808], [7.562, 4.164, 23.182], [9.441, 1.673, 19.997], [9.31, 5.313, 23.612], [5.034, 4.611, 15.895], [0.562, 4.163, 23.189], [2.187, 1.77, 19.937], [5.81, 2.874, 23.554], [0.095, 2.003, 12.532], [0.562, 0.38, 21.794], [0.563, 5.628, 21.796], [2.31, 2.873, 23.559], [9.313, 6.747, 22.083], [4.052, 8.158, 21.6], [0.372, 7.257, 17.875], [4.06, 5.632, 21.795], [7.627, 4.778, 17.839], [6.469, 7.043, 15.697], [3.94, 2.168, 14.729], [5.788, 5.571, 17.309], [5.455, 1.438, 14.546], [8.033, 7.256, 14.814], [6.835, 2.336, 14.975], [9.552, 8.176, 16.746], [9.486, 6.554, 15.63], [0.2, 4.793, 15.132], [2.052, 5.44, 15.98], [5.476, 4.181, 18.995], [9.068, 3.736, 14.662], [6.474, 8.225, 12.01], [3.341, 10.28, 17.572], [8.331, 8.835, 15.559], [8.16, 1.714, 12.904], [5.985, 0.595, 18.796], [10.256, 9.774, 17.194], [5.735, 9.577, 19.794], [0.77, 5.219, 13.31], [2.308, 0.16, 16.269], [5.665, 10.281, 15.002]]}, "structure_after_r2SCAN": {"cell_angstrom": [10.5, 10.5, 29.0], "elements": "O O O O Si O O Si Si Si O O Si O O O O Si Si O O O O O Si Si O Si O O O O O Si Si Si O Si Si Si Si O O O O O O Si O O O O O O O O O O Si Si Si O O Si O O Si O O O Si O O O Hf O O Hf O O O Hf O O Hf O Hf Hf O O O O Hf Hf Hf O O O Hf Hf O O O O O O O Hf Hf Hf Hf O O Hf Hf O O O O Hf O O Hf Hf O Hf O Hf O O O Hf O O O O O O Hf O O O O O O Zr Al Al O Al O Zr O O O Al Al O O Al O O O O O", "tags": "010010111110011101101110100110101000000001110010011010100001000001101110212112121222212221121112211222222211111112221111121121121212121222221211111111111111111111111", "positions_angstrom": [[6.782, 2.084, 7.624], [9.278, 8.373, 10.672], [2.41, 1.189, 8.421], [6.141, 0.869, 5.384], [1.136, 6.538, 12.167], [6.708, 7.78, 6.652], [5.24, 7.243, 12.534], [9.251, 1.114, 12.066], [10.298, 5.152, 9.916], [8.019, 2.656, 14.302], [2.37, 3.176, 11.963], [4.824, 8.987, 5.505], [7.979, 6.825, 7.071], [4.916, 2.05, 12.167], [4.478, 6.07, 10.216], [0.833, 6.193, 10.609], [10.348, 5.186, 8.306], [2.457, 0.384, 9.818], [8.321, 7.26, 9.944], [9.706, 1.882, 8.026], [0.303, 7.865, 12.698], [8.81, 1.662, 15.362], [8.82, 5.738, 10.322], [5.014, 4.557, 7.821], [5.268, 0.687, 11.197], [10.426, 5.354, 6.69], [1.465, 5.712, 6.239], [0.99, 2.592, 11.383], [2.097, 9.349, 9.48], [2.702, 5.34, 8.516], [0.17, 3.662, 10.477], [10.083, 3.88, 6.134], [1.358, 1.201, 10.644], [9.359, 0.531, 8.861], [7.016, 2.098, 6.011], [4.957, 0.007, 6.112], [5.346, 5.989, 5.562], [6.513, 0.741, 8.481], [1.21, 9.049, 8.144], [5.143, 7.518, 6.172], [9.977, 2.309, 6.48], [6.828, 7.592, 10.345], [9.474, 10.125, 12.67], [3.617, 7.142, 17.599], [9.336, 6.486, 6.195], [7.905, 10.429, 8.499], [3.809, 0.31, 10.657], [2.366, 6.455, 7.389], [0.948, 1.643, 6.145], [6.024, 9.98, 11.891], [6.109, 1.238, 9.949], [7.331, 5.355, 7.26], [7.98, 7.916, 12.857], [8.602, 1.874, 5.671], [4.091, 3.532, 10.056], [1.222, 7.476, 7.935], [6.362, 3.542, 5.611], [3.753, 7.246, 7.035], [2.174, 0.802, 6.825], [4.23, 6.244, 11.838], [5.979, 4.816, 6.541], [10.334, 9.829, 8.42], [5.356, 10.391, 7.71], [4.13, 4.898, 9.137], [1.809, 9.721, 6.797], [2.735, 6.747, 12.23], [3.941, 3.358, 11.673], [3.577, 0.885, 6.005], [9.208, 0.983, 10.444], [4.403, 4.708, 12.427], [9.43, 8.578, 12.253], [8.545, 7.534, 8.39], [7.16, 6.346, 21.298], [8.956, 7.708, 19.537], [1.908, 7.465, 21.595], [1.848, 7.77, 19.395], [7.829, 8.181, 17.401], [8.91, 2.213, 21.596], [-0.078, 5.153, 17.275], [7.158, 8.872, 21.106], [0.999, 3.475, 15.107], [3.658, 4.881, 22.695], [3.65, 3.625, 21.112], [5.409, 8.838, 23.058], [1.908, 2.216, 21.596], [8.94, 10.277, 19.147], [5.411, 7.464, 21.59], [3.658, 10.13, 22.693], [1.911, 6.031, 23.125], [1.761, 5.021, 19.224], [4.007, 1.76, 17.636], [0.156, 8.871, 21.109], [7.158, 9.149, 19.081], [0.391, 1.67, 15.595], [3.51, 3.466, 18.918], [5.412, 6.029, 23.118], [0.157, 3.622, 21.114], [6.874, 10.612, 17.414], [8.709, 1.282, 17.749], [5.41, 2.214, 21.595], [8.91, 3.586, 23.066], [1.906, 8.838, 23.064], [5.409, 0.778, 23.121], [1.91, 0.78, 23.122], [3.658, 1.099, 21.302], [7.158, 3.622, 21.11], [7.006, 2.484, 17.696], [8.912, 6.406, 17.97], [7.004, 3.984, 19.0], [0.159, 3.718, 18.998], [3.811, 8.769, 18.924], [5.587, 7.715, 19.298], [5.397, 2.521, 19.56], [0.159, 10.127, 22.693], [7.16, 10.126, 22.691], [8.91, 0.776, 23.123], [2.83, 4.296, 17.174], [2.12, 10.097, 18.432], [4.308, 9.622, 16.997], [6.034, 9.619, 15.828], [8.887, 4.937, 19.329], [7.16, 1.097, 21.304], [1.776, 6.272, 17.662], [2.98, 4.38, 15.227], [8.908, 8.835, 23.061], [0.304, 9.212, 18.945], [-0.031, 2.348, 17.411], [7.161, 4.88, 22.691], [8.93, 2.429, 19.443], [8.908, 6.029, 23.12], [4.733, 5.246, 15.499], [0.16, 4.878, 22.698], [1.822, 2.461, 19.475], [5.408, 3.589, 23.063], [0.043, 2.013, 12.576], [0.16, 1.095, 21.303], [0.161, 6.344, 21.304], [1.908, 3.589, 23.068], [8.911, 7.463, 21.591], [3.65, 8.874, 21.108], [0.064, 7.829, 17.438], [3.658, 6.348, 21.303], [7.251, 5.442, 17.432], [6.085, 7.592, 15.402], [3.637, 2.748, 14.42], [5.366, 6.181, 17.006], [5.098, 1.947, 14.125], [7.672, 7.631, 14.622], [6.476, 2.832, 14.599], [9.237, 8.761, 16.333], [9.109, 6.966, 15.422], [-0.142, 5.21, 14.972], [1.715, 6.059, 15.56], [5.13, 4.836, 18.625], [8.802, 4.074, 14.382], [6.405, 8.285, 11.851], [3.018, 10.892, 17.077], [8.018, 9.304, 15.114], [8.049, 1.894, 12.801], [5.615, 1.266, 18.285], [10.0, 10.28, 16.847], [5.366, 10.274, 19.312], [0.608, 5.366, 13.117], [1.996, 0.652, 15.741], [5.298, 10.787, 14.538]]}, "run_times": ["melt and quench of 2 cells with the learned potential PET-MAD, 64 runs (165 atoms): 2,112 to 6,407 s each on 4 vCPUs (AMD EPYC, Intel Xeon).", "r²SCAN relaxation, 128 runs (165 atoms): 99 to 1,020 s each on 16 vCPUs (AMD EPYC, Intel Xeon).", "HSE06 single point, 3 runs (165 atoms): 383 to 416 s each on 16 vCPUs (AMD EPYC)."]}